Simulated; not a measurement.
{"formula": "Bi2O2Se", "space_group": "I4/mmm", "property": "relaxed structure and ground state", "method": {"name": "vdW-DF3-opt2", "program": "VASP 6.6.1", "in_general": "The crystal is relaxed with density functional theory in VASP, a plane-wave PAW code, using vdW-DF3-opt2, a nonlocal van der Waals functional, with spin. DFT starts from a learned potential's guess (PET-MAD or PET-OMat) where that lies near the starting structure, and from the starting structure too where the guess goes far. A few collinear magnetic orders are tried wherever a moment survives, and the relaxation keeps the starting symmetry unless such an order lowers it. All this is at 0 K, for perfectly ordered crystals, without zero-point energy, spin–orbit coupling or a Hubbard U. VASP gives the energies, forces and stresses, and our own optimiser moves the atoms and the cell, with the stress corrected for the finite cutoff.", "caveats": ["Spin–orbit coupling, which is left out, may narrow or close this gap. In our tests on 266 insulators with bismuth, pooled over methods from PBE and r²SCAN to hybrids and G₀W₀, it took 0.45 eV off the gap in the median, and up to 1.7."]}, "structure": {"cell": {"a": 3.902, "c": 12.265}, "sites": [["Bi", "4e", 0, 0, 0.3536], ["O", "4d", 0, 0.5, 0.25], ["Se", "2a", 0, 0, 0]], "relaxed_in": "vdW-DF3-opt2", "starting_structure": "a calculated one from the Materials Project", "before_relaxation": {"space_group": "I4/mmm", "cell": {"a": 3.891, "c": 12.249}, "sites": [["Bi", "4e", 0, 0, 0.3527], ["O", "4d", 0, 0.5, 0.25], ["Se", "2a", 0, 0, 0]]}}, "values": {"volume_Å3_per_atom": 18.67, "density_g_per_cm3": 9.41, "formation_energy_eV_per_atom": -1.089, "band_gap_eV": 0.42, "least_direct_gap_eV": 1.38, "magnetic_order": "none"}, "notes_on_the_results": {"notes": ["Relaxed Bi₂O₂Se: space group I4/mmm, 5 atoms in the primitive cell, 18.67 Å³ per atom, 9.41 g/cm³", "Neighbours: Bi has 4 O at 2.33 Å and 4 Se at 3.29 Å. O has 4 Bi at 2.33 Å. Se has 8 Bi at 3.29 Å. The shortest Bi–Bi distance is 3.59 Å.", "Formation energy: −1.089 eV per atom, from rhombohedral Bi (space group R-3m), O₂ molecules and trigonal Se (space group P3_121).", "Magnetism: no moments survive from a start with parallel spins.", "Band gap (vdW-DF3-opt2): 0.42 eV, indirect, from a point near k = (0.52, 0, 0.12) to Γ. The least direct gap is 1.38 eV, at Γ. Spin–orbit coupling, which is left out, may narrow or close this gap. In our tests on 266 insulators with bismuth, pooled over methods from PBE and r²SCAN to hybrids and G₀W₀, it took 0.45 eV off the gap in the median, and up to 1.7. Here k is in the reciprocal axes of the conventional cell."]}, "run_times": {"this_calculation": ["VASP, vdW-DF3-opt2 single point (5 atoms, 75 k-points, spin-polarised, light settings): 32 s on 16 vCPUs (AMD EPYC).", "The learned potential PET-OMat, finite-difference Hessian to precondition DFT's relaxation, 2 runs (5 atoms): 8 s each on 4 vCPUs (AMD EPYC).", "VASP, vdW-DF3-opt2 relaxation, 2 runs (5 atoms, 3 steps): 67 s (100 k-points) and 83 s (243 k-points) on 16 vCPUs.", "VASP, vdW-DF3-opt2 single point with band energies (5 atoms, 243 k-points, bands at 158 k-points): 65 s on 16 vCPUs (AMD EPYC).", "Together these used 67 vCPU-minutes."]}}